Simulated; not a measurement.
{"series": "Wet etching of Si(OH)₃–N(CH₃)₂, with 3 further water molecules", "what_changes": "the etchant", "about": "These values are gathered from the members' own records, and the series may have further members that aren't given here. A pair of members is compared in the methods that have both. The methods disagree on it if two put it in opposite orders, each by more than any stated margin, and it's otherwise too close to tell if one is within that margin. Signs are counted likewise. A percentage is null where the mean size is within the margin. Agreement between methods doesn't show that they're right.", "quantities": [{"quantity": "the free-energy barrier at 25 °C, in kJ/mol, as the largest rise from the separate reactants, their complex or an intermediate", "methods_and_checks": ["Each cluster is a free molecule, whose name gives the bond that breaks after a dash, or as atoms 1 and 2 of its SMILES, and one step's rate isn't a film's etch rate. The functionals' values are def2-TZVPD single points by PySCF 2.15.1, in SMD water unless another continuum is named, on B3LYP-D4's structures, which a learned potential proposed, and with B3LYP-D4's vibrations. Any CCSD(T) is Psi4 1.11's DLPNO, with MP2's correction to the basis limit and ωB97M-V's solvation. The separate reactants are the cluster alone, and the etchant with its waters, each at 1 mol/L but for water, which is pure. Every method's barrier is along the path whose top is the lowest found by ωB97M-V, though it may start from a minimum beside that path, and every method's highest free energy is on that same path, which needn't be the lowest by the other methods. These calculations missed their check against measurements. ωB97M-V's barriers are 13 kJ/mol (17%) off on average for molecules in water, and order 49 of 53 clearly different pairs rightly, but its differences are about as far off as the measured ones are large. Against films' etch rates it's 27 kJ/mol (30%) off for Si, Ge and their compounds, and 44 (54%) too low for metals' oxides. It orders only 24 of 35 clear pairs of films rightly, and wrongly makes nitride faster than silica in dilute HF, and Ge slower than Si in H₂O₂.", {"for": ["OH⁻", "H₃O⁺ (hydrolysis)", "water, helped by H₃PO₄"], "about": "Water's own path also runs in such a bath, so a barrier above water's doesn't mean that this etchant slows the step."}, {"for": ["HF with H₃O⁺"], "about": "The etchant's parts start together, and the cost of bringing them together from a dilute bath is left out."}], "members": [{"member": "water", "note": "Associative.", "ωB97M-V": 49.0, "PBE0-D3(BJ)": 51.9, "r²SCAN-D4": 46.5, "LC-ωPBE-D3(BJ)": 50.5, "ωB97M-V in C-PCM": 45.4}, {"member": "OH⁻", "note": "Associative.", "ωB97M-V": 48.2, "PBE0-D3(BJ)": 54.3, "r²SCAN-D4": 46.5, "LC-ωPBE-D3(BJ)": 50.5, "ωB97M-V in C-PCM": 42.2}, {"member": "H₃O⁺ (hydrolysis)", "note": "Associative.", "ωB97M-V": 30.7, "PBE0-D3(BJ)": 32.5, "r²SCAN-D4": 25.5, "LC-ωPBE-D3(BJ)": 30.1, "ωB97M-V in C-PCM": 40.6}, {"member": "HF", "note": "Associative.", "ωB97M-V": 18.5, "PBE0-D3(BJ)": 20.0, "r²SCAN-D4": 15.3, "LC-ωPBE-D3(BJ)": 22.0, "ωB97M-V in C-PCM": 17.6}, {"member": "F⁻", "note": "Associative.", "ωB97M-V": 46.9, "PBE0-D3(BJ)": 54.4, "r²SCAN-D4": 38.4, "LC-ωPBE-D3(BJ)": 55.4, "CCSD(T)": 51.6, "ωB97M-V in C-PCM": 51.8}, {"member": "HF₂⁻", "note": "Associative.", "ωB97M-V": 24.5, "PBE0-D3(BJ)": 34.4, "r²SCAN-D4": 28.2, "LC-ωPBE-D3(BJ)": 30.9, "ωB97M-V in C-PCM": 25.8}, {"member": "HF with H₃O⁺", "note": "Associative. Its zero leaves out the coming together of HF and H₃O⁺ from a dilute bath, whose free energy is +21 kJ/mol by ωB97M-V at 1 mol/L, from three waters round each.", "ωB97M-V": 32.5, "PBE0-D3(BJ)": 32.6, "r²SCAN-D4": 31.0, "LC-ωPBE-D3(BJ)": 40.7, "ωB97M-V in C-PCM": 38.8}, {"member": "H₃PO₄", "note": "Associative.", "ωB97M-V": 29.5, "PBE0-D3(BJ)": 26.5, "r²SCAN-D4": 27.4, "LC-ωPBE-D3(BJ)": 32.9, "ωB97M-V in C-PCM": 25.8}, {"member": "water, helped by H₃PO₄", "note": "Associative.", "ωB97M-V": 17.4, "PBE0-D3(BJ)": 24.5, "r²SCAN-D4": 21.6, "LC-ωPBE-D3(BJ)": 23.4, "ωB97M-V in C-PCM": 20.3}], "agreement": {"margin": 4.0, "all methods": {"on_each_member's_sign": {"agree": 9, "disagree": 0}, "on_each_pair's_order": {"agree": 22, "disagree": 3, "too_close_to_tell": 11}}, "PBE0-D3(BJ) against ωB97M-V": {"on_each_member's_sign": {"agree": 9, "disagree": 0}, "on_each_pair's_order": {"agree": 25, "disagree": 1, "too_close_to_tell": 10}, "mean_difference": 3.77, "mean_absolute_difference_as_percent_of_the_mean_size": 13.4, "mean_absolute_difference_in_changes_between_members_as_percent_of_their_mean_size": 33.9}, "r²SCAN-D4 against ωB97M-V": {"on_each_member's_sign": {"agree": 9, "disagree": 0}, "on_each_pair's_order": {"agree": 25, "disagree": 0, "too_close_to_tell": 11}, "mean_difference": -1.87, "mean_absolute_difference_as_percent_of_the_mean_size": 11.0, "mean_absolute_difference_in_changes_between_members_as_percent_of_their_mean_size": 31.0}, "LC-ωPBE-D3(BJ) against ωB97M-V": {"on_each_member's_sign": {"agree": 9, "disagree": 0}, "on_each_pair's_order": {"agree": 27, "disagree": 0, "too_close_to_tell": 9}, "mean_difference": 4.36, "mean_absolute_difference_as_percent_of_the_mean_size": 13.6, "mean_absolute_difference_in_changes_between_members_as_percent_of_their_mean_size": 25.6}, "ωB97M-V in C-PCM against ωB97M-V": {"on_each_member's_sign": {"agree": 9, "disagree": 0}, "on_each_pair's_order": {"agree": 26, "disagree": 0, "too_close_to_tell": 10}, "mean_difference": 1.23, "mean_absolute_difference_as_percent_of_the_mean_size": 13.3, "mean_absolute_difference_in_changes_between_members_as_percent_of_their_mean_size": 43.4}}}, {"quantity": "the path's highest free energy above the separate reactants at 25 °C, in kJ/mol", "methods_and_checks": ["Each cluster is a free molecule, whose name gives the bond that breaks after a dash, or as atoms 1 and 2 of its SMILES, and one step's rate isn't a film's etch rate. The functionals' values are def2-TZVPD single points by PySCF 2.15.1, in SMD water unless another continuum is named, on B3LYP-D4's structures, which a learned potential proposed, and with B3LYP-D4's vibrations. Any CCSD(T) is Psi4 1.11's DLPNO, with MP2's correction to the basis limit and ωB97M-V's solvation. The separate reactants are the cluster alone, and the etchant with its waters, each at 1 mol/L but for water, which is pure. Every method's barrier is along the path whose top is the lowest found by ωB97M-V, though it may start from a minimum beside that path, and every method's highest free energy is on that same path, which needn't be the lowest by the other methods. These calculations missed their check against measurements. ωB97M-V's barriers are 13 kJ/mol (17%) off on average for molecules in water, and order 49 of 53 clearly different pairs rightly, but its differences are about as far off as the measured ones are large. Against films' etch rates it's 27 kJ/mol (30%) off for Si, Ge and their compounds, and 44 (54%) too low for metals' oxides. It orders only 24 of 35 clear pairs of films rightly, and wrongly makes nitride faster than silica in dilute HF, and Ge slower than Si in H₂O₂.", {"for": ["OH⁻", "H₃O⁺ (hydrolysis)", "water, helped by H₃PO₄"], "about": "Water's own path also runs in such a bath, so a barrier above water's doesn't mean that this etchant slows the step."}, {"for": ["HF with H₃O⁺"], "about": "The etchant's parts start together, and the cost of bringing them together from a dilute bath is left out."}], "members": [{"member": "water", "ωB97M-V": 49.0, "PBE0-D3(BJ)": 47.3, "r²SCAN-D4": 34.4, "LC-ωPBE-D3(BJ)": 50.1, "ωB97M-V in C-PCM": 45.4}, {"member": "OH⁻", "ωB97M-V": 40.9, "PBE0-D3(BJ)": 45.8, "r²SCAN-D4": 30.0, "LC-ωPBE-D3(BJ)": 47.0, "ωB97M-V in C-PCM": 42.2}, {"member": "H₃O⁺ (hydrolysis)", "ωB97M-V": 4.4, "PBE0-D3(BJ)": 4.0, "r²SCAN-D4": -5.6, "LC-ωPBE-D3(BJ)": 7.0, "ωB97M-V in C-PCM": 6.6}, {"member": "HF", "ωB97M-V": -7.7, "PBE0-D3(BJ)": -0.2, "r²SCAN-D4": -13.7, "LC-ωPBE-D3(BJ)": -2.9, "ωB97M-V in C-PCM": -6.2}, {"member": "F⁻", "ωB97M-V": 46.9, "PBE0-D3(BJ)": 54.4, "r²SCAN-D4": 38.4, "LC-ωPBE-D3(BJ)": 55.4, "CCSD(T)": 51.6, "ωB97M-V in C-PCM": 51.8}, {"member": "HF₂⁻", "ωB97M-V": 24.5, "PBE0-D3(BJ)": 27.7, "r²SCAN-D4": 10.4, "LC-ωPBE-D3(BJ)": 30.9, "ωB97M-V in C-PCM": 25.8}, {"member": "HF with H₃O⁺", "ωB97M-V": -23.4, "PBE0-D3(BJ)": -13.1, "r²SCAN-D4": -23.1, "LC-ωPBE-D3(BJ)": -15.8, "ωB97M-V in C-PCM": -26.0}, {"member": "H₃PO₄", "ωB97M-V": -13.0, "PBE0-D3(BJ)": -12.0, "r²SCAN-D4": -19.4, "LC-ωPBE-D3(BJ)": -7.8, "ωB97M-V in C-PCM": -16.5}, {"member": "water, helped by H₃PO₄", "ωB97M-V": -4.9, "PBE0-D3(BJ)": -4.6, "r²SCAN-D4": -12.3, "LC-ωPBE-D3(BJ)": -0.5, "ωB97M-V in C-PCM": -1.5}], "agreement": {"margin": 4.0, "all methods": {"on_each_member's_sign": {"agree": 6, "disagree": 1, "too_close_to_tell": 2}, "on_each_pair's_order": {"agree": 32, "disagree": 1, "too_close_to_tell": 3}}, "PBE0-D3(BJ) against ωB97M-V": {"on_each_member's_sign": {"agree": 7, "disagree": 0, "too_close_to_tell": 2}, "on_each_pair's_order": {"agree": 32, "disagree": 0, "too_close_to_tell": 4}, "mean_difference": 3.62, "mean_absolute_difference_as_percent_of_the_mean_size": 17.1, "mean_absolute_difference_in_changes_between_members_as_percent_of_their_mean_size": 15.1}, "r²SCAN-D4 against ωB97M-V": {"on_each_member's_sign": {"agree": 8, "disagree": 1}, "on_each_pair's_order": {"agree": 33, "disagree": 0, "too_close_to_tell": 3}, "mean_difference": -8.62, "mean_absolute_difference_as_percent_of_the_mean_size": 36.4, "mean_absolute_difference_in_changes_between_members_as_percent_of_their_mean_size": 16.0}, "LC-ωPBE-D3(BJ) against ωB97M-V": {"on_each_member's_sign": {"agree": 7, "disagree": 0, "too_close_to_tell": 2}, "on_each_pair's_order": {"agree": 33, "disagree": 0, "too_close_to_tell": 3}, "mean_difference": 5.19, "mean_absolute_difference_as_percent_of_the_mean_size": 21.8, "mean_absolute_difference_in_changes_between_members_as_percent_of_their_mean_size": 8.4}, "ωB97M-V in C-PCM against ωB97M-V": {"on_each_member's_sign": {"agree": 8, "disagree": 0, "too_close_to_tell": 1}, "on_each_pair's_order": {"agree": 33, "disagree": 0, "too_close_to_tell": 3}, "mean_difference": 0.544, "mean_absolute_difference_as_percent_of_the_mean_size": 11.3, "mean_absolute_difference_in_changes_between_members_as_percent_of_their_mean_size": 10.8}}}, {"quantity": "the free energy of the whole reaction with the neutral reagent, between separate molecules with no explicit water at 25 °C, in kJ/mol", "methods_and_checks": ["Each cluster is a free molecule, whose name gives the bond that breaks after a dash, or as atoms 1 and 2 of its SMILES, and one step's rate isn't a film's etch rate. The functionals' values are def2-TZVPD single points by PySCF 2.15.1, in SMD water unless another continuum is named, on B3LYP-D4's structures, which a learned potential proposed, and with B3LYP-D4's vibrations. Any CCSD(T) is Psi4 1.11's DLPNO, with MP2's correction to the basis limit and ωB97M-V's solvation. The separate reactants are the cluster alone, and the etchant with its waters, each at 1 mol/L but for water, which is pure.", "Against eight measured equilibria, ωB97M-V's net reactions are 28 kJ/mol (109%) too favourable for the four in which HF replaces a borate's OH, and 6 (47%) off on average for the rest.", {"for": ["HF"], "about": "Against the NBS tables (Wagman et al., J. Phys. Chem. Ref. Data 11, Suppl. 2, 1982), ωB97M-V in SMD hydrates a lone HF 14 kJ/mol (43%) too weakly, and a water 4 kJ/mol (16%) too strongly, which by itself makes the side with HF too high."}], "members": [{"member": "water", "ωB97M-V": -62.7, "PBE0-D3(BJ)": -60.9, "r²SCAN-D4": -66.4, "LC-ωPBE-D3(BJ)": -58.7, "CCSD(T)": -62.4, "ωB97M-V in C-PCM": -57.0}, {"member": "HF", "ωB97M-V": -96.8, "PBE0-D3(BJ)": -93.7, "r²SCAN-D4": -102.7, "LC-ωPBE-D3(BJ)": -91.7, "CCSD(T)": -97.5, "ωB97M-V in C-PCM": -88.8}, {"member": "H₃PO₄", "ωB97M-V": -55.3, "PBE0-D3(BJ)": -53.9, "r²SCAN-D4": -58.1, "LC-ωPBE-D3(BJ)": -53.1, "CCSD(T)": -56.7, "ωB97M-V in C-PCM": -51.4}], "agreement": {"margin": 4.0, "all methods": {"on_each_member's_sign": {"agree": 3, "disagree": 0}, "on_each_pair's_order": {"agree": 3, "disagree": 0}}, "PBE0-D3(BJ) against ωB97M-V": {"on_each_member's_sign": {"agree": 3, "disagree": 0}, "on_each_pair's_order": {"agree": 3, "disagree": 0}, "mean_difference": 2.1, "mean_absolute_difference_as_percent_of_the_mean_size": 2.9, "mean_absolute_difference_in_changes_between_members_as_percent_of_their_mean_size": 4.1}, "r²SCAN-D4 against ωB97M-V": {"on_each_member's_sign": {"agree": 3, "disagree": 0}, "on_each_pair's_order": {"agree": 3, "disagree": 0}, "mean_difference": -4.13, "mean_absolute_difference_as_percent_of_the_mean_size": 5.8, "mean_absolute_difference_in_changes_between_members_as_percent_of_their_mean_size": 7.5}, "LC-ωPBE-D3(BJ) against ωB97M-V": {"on_each_member's_sign": {"agree": 3, "disagree": 0}, "on_each_pair's_order": {"agree": 3, "disagree": 0}, "mean_difference": 3.77, "mean_absolute_difference_as_percent_of_the_mean_size": 5.3, "mean_absolute_difference_in_changes_between_members_as_percent_of_their_mean_size": 7.0}, "CCSD(T) against ωB97M-V": {"on_each_member's_sign": {"agree": 3, "disagree": 0}, "on_each_pair's_order": {"agree": 3, "disagree": 0}, "mean_difference": -0.6, "mean_absolute_difference_as_percent_of_the_mean_size": 1.1, "mean_absolute_difference_in_changes_between_members_as_percent_of_their_mean_size": 4.1}, "ωB97M-V in C-PCM against ωB97M-V": {"on_each_member's_sign": {"agree": 3, "disagree": 0}, "on_each_pair's_order": {"agree": 3, "disagree": 0}, "mean_difference": 5.87, "mean_absolute_difference_as_percent_of_the_mean_size": 8.2, "mean_absolute_difference_in_changes_between_members_as_percent_of_their_mean_size": 9.9}}}]}